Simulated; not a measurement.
{"material": "amorphous Si₃₈B₃₂Al₃₀ oxide", "family": "silicate glasses and oxynitrides", "design": {"base": "Si", "second": "Al", "second_percent": 30, "third": "B", "third_percent": 32, "fourth": null, "fourth_percent": 0, "nitrogen": 0}, "nominal_atomic_percent": {"Al": 11.15, "B": 11.9, "O": 62.83, "Si": 14.13}, "method": "One cell of this glass, which learned potentials quenched from the melt and DFT then relaxed. One cell's values scatter about the glass's. Springs kept the hot anions from pairing. So fast a quench leaves more disorder than a real glass has, and the composition may really crystallise or unmix. VASP then calculated the cells in r²SCAN+rVV10 at one k-point, without spin. A cell counts as relaxed if no force is over 0.15 eV/Å. A learned potential proposes how the ions follow a strain or a field, and directions in which it slides are pinned. That can leave one cell's modulus a fifth too high. The moduli are Voigt's averages, an upper bound. Neighbours are counted within 1.32 times the cation's usual distance to its three nearest anions, and their means are over the cations. The mean bond length averages each kind of bond's median. The formation energy is from the elements' crystals and molecules, whose runs had their own cutoff and k-meshes, with no correction. The electrons' responses are plain r²SCAN's. The spectrum is of independent electrons on a finer mesh, with the empty bands raised by HSE06's shift. Tauc's line is fitted where α is 30,000 to 200,000 per cm, and no gap is given where it ends well below the cells' lowest transitions. The index is at 633 nm, from ε∞ in a finite field, with that spectrum's dispersion.", "check_against_measurements": {"summary": "Against measurements on dense films and bulk glasses of oxides and oxynitrides, this method's mean error, and its root-mean-square error in a change, were: density 1% low and 5% (45 cases); Young's modulus 18% low and 21% (29 cases); index 1% high and 3% (34 cases); dielectric constant κ 3% low and 37% (76 cases); Tauc gap 13% low and 23% (31 cases, and 1 with no value). Over amorphous materials of all sorts, they were 1% high and 2% for 50 bond lengths, and 1% high and 13% for 53 coordination numbers. No formation energy or thermal conductivity was compared.", "properties": {"density": {"bar": "met", "least_change_taken_as_resolved": "12%"}, "Young's modulus": {"bar": "missed, with an error in a change of 21% (23% among films), against a bar of 11% and 64% for predicting no change", "least_change_taken_as_resolved": "26%"}, "refractive index": {"bar": "missed, with an error in a change of 4.1% among films, against a bar of 3.5% and 19% for predicting no change", "least_change_taken_as_resolved": "7%"}, "dielectric constant κ": {"bar": "missed, with an error in a change of 37% (45% among films), against a bar of 15% and 90% for predicting no change", "least_change_taken_as_resolved": "57%"}, "Tauc gap": {"bar": "missed, with an error in a change of 23%, against a bar of 9% and 39% for predicting no change", "least_change_taken_as_resolved": "26%"}, "mean bond length": {"bar": "missed, with an error in a change of 2.7% among films, against a bar of 2% and 22% for predicting no change", "least_change_taken_as_resolved": "4%"}, "mean coordination number": {"bar": "missed, with an error in a change of 13% (15% among films), against a bar of 10% and 69% for predicting no change", "least_change_taken_as_resolved": "17%"}}}, "atoms_in_the_cell": {"Al": 11, "B": 11, "O": 61, "Si": 14}, "density_g_per_cm3": 2.406, "youngs_modulus_gpa": 65.674, "mean_coordination": 3.778, "mean_bond_length_angstrom": 1.599, "formation_energy_ev_per_atom": -2.879, "static_dielectric_constant": 5.019, "refractive_index": 1.534, "tauc_gap_ev": 7.0, "bulk_modulus_gpa": 42.881, "shear_modulus_gpa": 26.38, "electronic_dielectric_constant": 2.325, "hse06_gap_between_levels_at_gamma_ev": 6.46, "failures": [], "structure_from_the_learned_potential": {"cubic_cell_side_angstrom": 10.753, "positions_angstrom": {"Al": [[6.226, 10.084, 0.73], [0.539, 3.442, 8.255], [3.841, 1.198, 4.384], [2.032, 1.96, 1.848], [1.964, 7.661, 9.706], [1.718, 2.747, 4.939], [4.861, 9.054, 6.26], [10.702, 0.273, 3.062], [3.628, 4.964, 3.583], [10.585, 7.756, 1.322], [3.963, 1.468, 7.246]], "B": [[8.751, 5.342, 0.03], [2.076, 1.187, 9.221], [5.992, 0.758, 5.604], [2.202, 7.236, 2.975], [0.289, 5.339, 10.456], [8.499, 6.468, 8.543], [8.408, 2.632, 8.244], [3.642, 3.856, 0.837], [8.534, 1.246, 1.224], [7.907, 6.53, 1.855], [10.048, 1.245, 5.37]], "O": [[7.691, 5.602, 0.823], [9.767, 0.336, 6.337], [8.911, 4.778, 5.211], [8.736, 2.437, 0.493], [3.227, 8.745, 6.532], [3.461, 4.574, 10.489], [9.22, 2.29, 5.108], [6.454, 9.458, 9.893], [7.247, 0.275, 5.729], [6.975, 6.728, 2.826], [3.188, 4.824, 7.794], [2.979, 4.213, 5.092], [0.829, 7.768, 2.91], [9.704, 2.886, 8.215], [3.531, 0.973, 9.062], [1.421, 0.243, 1.92], [1.105, 3.882, 6.641], [9.014, 6.382, 7.284], [8.175, 9.568, 7.799], [1.94, 6.445, 6.15], [3.901, 10.349, 3.806], [2.694, 2.159, 3.437], [5.003, 0.132, 6.481], [5.44, 4.999, 8.934], [0.907, 8.679, 5.502], [3.24, 8.087, 2.849], [3.47, 6.893, 9.412], [7.16, 6.712, 5.463], [0.695, 2.926, 1.388], [5.098, 2.727, 7.492], [2.257, 8.936, 0.111], [7.896, 1.379, 8.009], [5.854, 8.43, 7.466], [5.61, 9.081, 2.035], [9.113, 3.785, 2.787], [4.988, 5.776, 4.22], [0.664, 6.667, 0.051], [2.884, 1.627, 5.874], [9.993, 9.579, 3.625], [0.487, 3.726, 4.172], [9.02, 5.605, 9.49], [9.055, 7.23, 1.807], [2.276, 5.94, 3.097], [5.364, 8.338, 4.521], [1.246, 8.055, 8.172], [7.604, 0.336, 1.119], [3.289, 2.4, 0.607], [7.484, 3.616, 8.488], [9.972, 4.77, 0.568], [0.453, 1.11, 4.588], [0.85, 4.675, 9.474], [10.569, 9.387, 0.716], [9.649, 7.206, 4.794], [3.972, 4.148, 2.068], [5.528, 2.564, 10.01], [4.789, 0.337, 0.616], [9.571, 1.277, 2.199], [5.519, 1.612, 4.7], [7.64, 7.358, 9.024], [1.352, 0.545, 10.155], [1.666, 2.117, 8.408]], "Si": [[6.961, 8.758, 8.564], [4.516, 9.036, 3.17], [6.16, 6.823, 4.213], [8.281, 0.191, 6.995], [10.677, 8.318, 4.3], [9.859, 3.135, 1.492], [5.9, 3.463, 8.668], [9.662, 3.673, 4.32], [1.831, 8.001, 6.671], [4.411, 1.513, 10.441], [8.695, 6.28, 5.707], [3.889, 5.399, 9.144], [1.239, 10.092, 0.496], [2.342, 4.927, 6.433]]}}, "structure_relaxed_by_dft": {"cubic_cell_side_angstrom": 10.72, "positions_angstrom": {"Al": [[6.214, 10.036, 0.744], [0.561, 3.435, 8.233], [3.839, 1.221, 4.363], [2.036, 1.963, 1.838], [1.968, 7.638, 9.698], [1.709, 2.751, 4.931], [4.827, 9.039, 6.242], [10.681, 0.281, 3.062], [3.609, 4.933, 3.532], [10.536, 7.742, 1.319], [3.95, 1.469, 7.228]], "B": [[8.72, 5.315, 0.042], [2.1, 1.185, 9.199], [5.993, 0.762, 5.571], [2.174, 7.197, 2.954], [0.296, 5.323, 10.437], [8.464, 6.438, 8.524], [8.411, 2.596, 8.227], [3.643, 3.837, 0.8], [8.509, 1.235, 1.222], [7.866, 6.506, 1.859], [10.024, 1.236, 5.367]], "O": [[7.658, 5.564, 0.834], [9.75, 0.314, 6.327], [8.86, 4.763, 5.205], [8.706, 2.426, 0.481], [3.19, 8.745, 6.503], [3.449, 4.528, 10.407], [9.188, 2.277, 5.105], [6.437, 9.432, 9.869], [7.24, 0.257, 5.71], [6.949, 6.698, 2.844], [3.203, 4.864, 7.739], [2.97, 4.213, 5.054], [0.8, 7.738, 2.908], [9.711, 2.839, 8.195], [3.553, 0.946, 9.044], [1.417, 0.251, 1.913], [1.115, 3.869, 6.616], [8.993, 6.374, 7.271], [8.145, 9.487, 7.766], [1.907, 6.445, 6.095], [3.896, 10.347, 3.766], [2.694, 2.178, 3.42], [4.985, 0.141, 6.446], [5.455, 4.998, 8.901], [0.857, 8.676, 5.506], [3.199, 8.07, 2.883], [3.485, 6.89, 9.416], [7.108, 6.69, 5.477], [0.707, 2.927, 1.364], [5.09, 2.722, 7.467], [2.263, 8.912, 0.14], [7.886, 1.338, 8.01], [5.796, 8.397, 7.456], [5.584, 9.013, 2.021], [9.069, 3.775, 2.778], [4.931, 5.78, 4.207], [0.667, 6.654, 0.066], [2.886, 1.635, 5.85], [9.942, 9.566, 3.608], [0.473, 3.725, 4.159], [9.003, 5.588, 9.473], [9.005, 7.221, 1.788], [2.258, 5.894, 3.007], [5.333, 8.33, 4.522], [1.239, 8.021, 8.165], [7.59, 0.309, 1.142], [3.281, 2.376, 0.59], [7.489, 3.591, 8.448], [9.945, 4.75, 0.581], [0.468, 1.12, 4.581], [0.855, 4.665, 9.451], [10.522, 9.367, 0.694], [9.586, 7.19, 4.775], [4.005, 4.142, 2.022], [5.535, 2.559, 9.984], [4.797, 0.343, 0.651], [9.561, 1.291, 2.19], [5.525, 1.62, 4.664], [7.566, 7.294, 8.998], [1.352, 0.537, 10.107], [1.721, 2.135, 8.39]], "Si": [[6.917, 8.707, 8.543], [4.487, 9.01, 3.16], [6.119, 6.809, 4.218], [8.265, 0.156, 6.985], [10.616, 8.302, 4.29], [9.834, 3.127, 1.489], [5.901, 3.457, 8.636], [9.615, 3.666, 4.311], [1.801, 7.989, 6.652], [4.425, 1.501, 10.417], [8.648, 6.263, 5.702], [3.901, 5.402, 9.104], [1.23, 10.069, 0.493], [2.337, 4.934, 6.391]]}}, "run_times": ["melt and quench on the learned potential PET-MAD-S 1.6 (with VASP's single points, to correct its pressure), 4 runs (97 to 102 atoms): 2,565 to 8,352 s each on 4 vCPUs (AMD EPYC, Intel Xeon).", "r²SCAN+rVV10 relaxation in VASP, 6 runs (97 to 102 atoms): 242 to 401 s each on 16 vCPUs (AMD EPYC).", "r²SCAN response to a field in VASP, 4 runs (97 to 102 atoms): 1,036 to 1,810 s each on 16 vCPUs (AMD EPYC).", "r²SCAN+rVV10 force constants in VASP, 4 runs (97 to 102 atoms): 503 to 713 s each on 16 vCPUs (AMD EPYC).", "r²SCAN+rVV10 elastic constants in VASP, 6 runs (97 to 102 atoms): 629 to 1,206 s each on 16 vCPUs (AMD EPYC, Intel Xeon).", "HSE06 levels in VASP, 4 runs (97 to 102 atoms): 135 to 158 s each on 16 vCPUs (AMD EPYC, Intel Xeon).", "r²SCAN optical spectrum in VASP, 4 runs (97 to 102 atoms): 334 to 415 s each on 16 vCPUs (AMD EPYC, Intel Xeon).", "melt and quench on the learned potential PET-MAD-S 1.6, 2 runs (97 to 102 atoms): 2,773 to 7,782 s each on 4 vCPUs (AMD EPYC, Intel Xeon).", "r²SCAN response to a field in VASP (again, by damped steps, as the Born charges had missed their sum rule) (102 atoms): 1,455 s on 16 vCPUs (Intel Xeon)."]}